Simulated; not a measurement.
{"material": "amorphous InGaZnO₄", "defect": "Sn in place of Zn", "method": "These results are calculated by density functional theory, in the hybrid HSE06 unless a key names another functional. The film is modelled by 6 periodic cells, with no surface, which were chosen from 8 for a low energy and a wide gap. First the learned potential PET-MAD-S 1.6 quenched them from the melt at about 60 K/ps, with springs to keep hot anions from pairing. r²SCAN then aged each by keeping whichever of over 100 local disturbances lowered it, and r²SCAN+rVV10 relaxed it to zero stress. Plain r²SCAN then relaxed its atoms once more. Each site is a random Zn atom of a cell. The film only relaxes about the defect, and isn't melted or annealed with it, so an impurity that was there during growth may be bonded otherwise. Our plane-wave PAW DFT code relaxed each charge at fixed volume and spin, first in r²SCAN (500 eV) from distorted starts and from the neighbouring charges' structures, and then in HSE06 (450 eV) from the best of those, at the k-point (¼, ¼, ¼), with Γ too for the band edges. Spin–orbit coupling and zero-point motion are left out. Charged cells have Kumagai and Oba's correction, and vertical levels that of Gake et al., both in our own code, with the film's dielectric constants from perturbation theory in r²SCAN, at Γ in one to three of its cells.", "known_error": "In our tests, mostly on vacancies, H and main-group guests in oxides and nitrides, a site's thermodynamic level in HSE06 moved by 0.05 eV in VASP at the same structures (root mean square), by 0.2 in a cell four times as large, and by 0.2 with 60% more starts, which moved a mean of six sites by 0.1. Most hardly moved, and a few by 1 eV or more. Those starts moved HSE06's vertical levels by 0.4 eV, and formation energies in both HSE06 and r²SCAN by 0.2, apart from two sites in Si₃N₄. Where we compared them, HSE06's gaps of such cells lay from about 1.5 eV under measured ones (SiO₂ and AlN) to about 1 over (Nb₂O₅), so whether a level near an edge is in a real film's gap isn't settled.", "check_against_measurements": "In HSE06, eleven vertical levels in amorphous oxides were 0.9 eV from measured absorption, photoemission and detrapping energies (root mean square), which misses our bar of 0.6, though an absorption also has the attraction that these leave out. The error in a change was 1.2 eV, against 2.1 for predicting none. HSE06's thermodynamic levels in two silicate glasses failed against redox potentials in melts: under 80% of pairs were in order, and changes were worse than predicting none. A melt compensates each charge and these cells don't, and the errors follow the defect's charge, by about 1 eV for each unit.", "definitions": "A level is the Fermi level at which two relaxed charges are equal in energy, whatever barrier lies between them. A vertical level keeps the atoms of its first charge, and has no attraction between electron and hole. Each method's edges are its own highest filled and lowest empty levels of the same cell with nothing added. They can be tail states, and they and the film's own traps can lie on the miscoordinated atoms that a fast quench leaves. U is the level at which a charge gains an electron less that at which it loses one. It is given only at sites where every carrier is on or beside the defect, and the spin on the Sn changes in both steps with no bond between anions made or broken, so its mean needn't be the difference of the mean levels. A carrier counts as spread if under about half of it lies in a sphere of 15 atoms' volume. So small a cell can't hold a shallow, hydrogen-like state. A state with no unpaired electron is spin-restricted. Each method has its own state of each charge, which is the lowest that it found, except that one with a spread carrier has to be 0.7 eV lower to count, and one with a carrier trapped elsewhere 0.5 eV. Charges that weren't tried can be lower, as the film itself can trap further carriers. A bond is any contact within 0.45 Å of the covalent radii's sum that no third atom bridges at over 80°. Formation energies have the Fermi level at the method's own valence edge, and exchange atoms with grey Sn and hcp Zn. They leave out what the glass itself gained, where undoing the defect shows a gain. If the Sn held all the change, its formal valence would be the charge plus 2. An atom's spin or share is that in its Voronoi cell.", "charges_tried": ["+2", "+1", "0", "−1"], "site": "2 of 6", "place_angstrom": [2.5, 2.79, 5.85], "bonds_of_the_Zn_that_was_there_in_r2scan": "O at 1.91, O at 1.95, O at 1.99, O at 2.03 Å", "the_host_cells_atoms_by_number_of_bonds_in_r2scan": {"Ga": {"4": 6, "5": 8, "6": 1}, "In": {"5": 10, "6": 5}, "O": {"3": 24, "4": 36}, "Zn": {"4": 9, "5": 6}}, "structure_before_relaxing_made_from_the_r2scan_host": {"lattice_angstrom": [[10.762, 0.066, 0.097], [0.063, 10.805, 0.177], [0.095, 0.18, 10.939]], "positions_angstrom": {"Ga1": [2.59, 1.94, 9.95], "Ga2": [9.46, 5.18, 1.3], "Ga3": [8.39, 5.13, 3.94], "Ga4": [1.26, 4.55, 8.1], "Ga5": [6.29, 9.72, 11.12], "Ga6": [4.01, 0.73, 1.12], "Ga7": [6.74, 2.55, 2.58], "Ga8": [10.68, 6.8, 5.81], "Ga9": [8.2, 8.57, 4.91], "Ga10": [0.87, 7.82, 10.65], "Ga11": [3.27, 10.95, 4.59], "Ga12": [10.82, 9.31, 8.26], "Ga13": [5.03, 8.96, 6.16], "Ga14": [10.84, 10.17, 5.41], "Ga15": [7.65, 3.0, 7.92], "In16": [9.28, 6.02, 9.02], "In17": [0.11, 2.49, 3.29], "In18": [4.53, 4.32, 8.61], "In19": [1.58, 4.73, 0.12], "In20": [3.79, 6.86, 1.08], "In21": [5.02, 1.25, 7.4], "In22": [2.47, 7.81, 7.76], "In23": [6.45, 4.66, 0.59], "In24": [7.12, 6.26, 6.6], "In25": [5.58, 7.35, 9.18], "In26": [9.94, 1.98, 0.24], "In27": [10.5, 1.49, 8.12], "In28": [7.66, 9.73, 8.04], "In29": [9.11, 10.71, 2.88], "In30": [1.54, -0.77, 1.87], "O31": [0.79, 1.58, 9.8], "O32": [6.65, 2.2, 6.33], "O33": [8.01, 4.81, 7.81], "O34": [10.56, 5.55, 7.14], "O35": [3.7, 5.92, 4.23], "O36": [1.93, 3.27, 3.97], "O37": [2.5, 5.78, 7.56], "O38": [8.74, 2.41, 9.47], "O39": [5.19, 3.3, 3.35], "O40": [0.21, 6.23, 1.0], "O41": [3.24, 0.99, 2.78], "O42": [0.17, 4.73, 9.59], "O43": [0.91, 6.65, 4.17], "O44": [9.47, 10.35, 9.03], "O45": [1.7, 10.01, 4.28], "O46": [2.45, 6.85, 10.43], "O47": [6.78, 5.02, 4.88], "O48": [5.78, 6.3, 1.88], "O49": [5.98, 2.78, 8.81], "O50": [10.55, 3.63, 1.44], "O51": [3.52, 1.16, 5.84], "O52": [9.92, 0.97, 4.46], "O53": [4.34, 8.73, 8.19], "O54": [4.11, 3.74, 6.53], "O55": [4.89, 8.53, 10.82], "O56": [5.25, 6.01, 7.52], "O57": [10.02, 9.07, 4.0], "O58": [6.51, 7.97, 5.59], "O59": [0.98, 3.03, 7.03], "O60": [4.65, 9.75, 4.46], "O61": [8.87, 6.41, 2.65], "O62": [7.66, 8.47, 0.38], "O63": [3.41, 2.37, 0.53], "O64": [7.3, 1.08, 3.52], "O65": [8.87, 6.82, 5.34], "O66": [8.54, 0.46, 0.73], "O67": [9.07, 2.29, 6.86], "O68": [7.85, 4.05, 2.41], "O69": [2.81, 10.54, 0.41], "O70": [7.53, 7.61, 8.38], "O71": [5.66, 10.69, 1.51], "O72": [9.84, 4.11, 4.41], "O73": [6.04, 10.35, 6.89], "O74": [6.3, 2.59, 0.79], "O75": [10.92, 0.94, 1.97], "O76": [0.5, 8.24, 6.59], "O77": [1.64, 9.1, 9.21], "O78": [10.29, 7.79, 9.43], "O79": [2.63, 3.78, 9.35], "O80": [3.59, 0.92, 8.82], "O81": [8.37, 5.52, 10.86], "O82": [0.57, 10.71, 7.01], "O83": [2.87, 4.91, 1.76], "O84": [3.44, 7.96, 5.93], "O85": [5.09, 5.59, 10.27], "O86": [6.61, 10.75, 9.64], "O87": [8.71, 9.92, 6.14], "O88": [10.83, 8.96, 1.07], "O89": [7.55, 9.1, 3.23], "O90": [2.63, 8.15, 2.28], "Zn91": [9.31, 9.74, 10.92], "Zn92": [3.38, 3.04, 2.48], "Zn93": [7.36, 7.53, 2.01], "Zn94": [2.01, 5.19, 3.55], "Zn95": [7.1, 1.61, 10.35], "Zn96": [2.75, 7.88, 4.16], "Zn97": [6.07, 10.35, 3.41], "Zn98": [5.56, 3.35, 5.28], "Zn99": [5.35, 5.39, 3.52], "Zn100": [10.04, 3.86, 6.28], "Zn101": [10.63, 7.55, 2.73], "Zn102": [8.13, 1.13, 5.47], "Zn103": [3.49, 9.87, 9.66], "Zn104": [3.84, 5.79, 6.11], "Sn105": [2.5, 2.79, 5.85]}}, "gap_in_hse06_ev": 2.61, "gap_in_r2scan_ev": 1.39, "levels": [{"charges": "+2/+1", "above_valence_edge_in_hse06_ev": null, "below_conduction_edge_in_hse06_ev": null, "notes_on_hse06": ["Here there is no value, as a carrier is spread over the cell at charge +1."]}, {"charges": "+1/0", "above_valence_edge_in_hse06_ev": null, "below_conduction_edge_in_hse06_ev": null, "notes_on_hse06": ["Here there is no value, as a carrier is spread over the cell at charge +1."]}, {"charges": "0/−1", "above_valence_edge_in_hse06_ev": null, "below_conduction_edge_in_hse06_ev": null, "notes_on_hse06": ["Here there is no value, as a carrier is spread over the cell at charge −1."]}, {"charges": "+2/0", "above_valence_edge_in_hse06_ev": 2.71, "below_conduction_edge_in_hse06_ev": -0.1, "above_valence_edge_in_r2scan_ev": 1.71, "notes_on_hse06": ["Here it lies above the conduction edge, so charge 0 is at best metastable."]}], "vertical_levels": [{"from_charge": "0", "to_charge": "+1", "above_valence_edge_in_hse06_ev": 1.49, "below_conduction_edge_in_hse06_ev": 1.12}], "states_in_hse06": [{"charge": "+2", "unpaired_electrons": 0, "lowest_of_the_charges_tried_at_fermi_levels": "throughout the gap", "formation_energy_in_r2scan_ev": -1.94, "correction_included_in_hse06_ev": 0.77, "bonds_of_the_added_Sn": "O at 1.92, O at 1.95, O at 1.96, O at 1.99 Å", "unpaired_electrons_tried_in_either_method": [0], "starts": {"HSE06": 1, "r²SCAN": 6}, "largest_force_ev_per_angstrom": 0.012, "relaxed_positions_of_atoms_that_moved_over_0.15_angstrom": {"In21": [5.24, 1.11, 7.72], "O33": [8.14, 4.79, 7.73], "O51": [3.44, 1.03, 5.85], "Zn92": [3.52, 3.08, 2.38], "Zn100": [9.89, 3.96, 6.36]}}, {"charge": "+1", "unpaired_electrons": 1, "carriers": "some spread over the cell", "bonds_of_the_added_Sn": "O at 1.93, O at 1.97, O at 1.97, O at 2.01 Å", "atoms_with_most_spin": [{"atom": "Sn105", "spin": 0.07}], "unpaired_electrons_tried_in_either_method": [1], "starts": {"HSE06": 4, "r²SCAN": 14}, "largest_force_ev_per_angstrom": 0.011, "relaxed_positions_of_atoms_that_moved_over_0.15_angstrom": {"In21": [5.22, 1.12, 7.68], "O33": [8.13, 4.78, 7.72], "O41": [3.36, 1.09, 2.82], "Zn100": [9.89, 3.95, 6.36]}}, {"charge": "0", "unpaired_electrons": 0, "carriers": "on or beside the defect", "formation_energy_in_r2scan_ev": 1.48, "bonds_of_the_added_Sn": "O at 2.12, O at 2.13, O at 2.16, O at 2.31 Å", "other_minima": [{"uncorrected_energy_over_this_in_hse06_ev": 0.26, "unpaired_electrons": 0}, {"uncorrected_energy_over_this_in_hse06_ev": 0.67, "unpaired_electrons": 2, "carriers": "some away from the defect"}], "unpaired_electrons_tried_in_either_method": [0, 2], "starts": {"HSE06": 3, "r²SCAN": 21}, "largest_force_ev_per_angstrom": 0.038, "relaxed_positions_of_atoms_that_moved_over_0.15_angstrom": {"In21": [5.18, 1.07, 7.64], "In27": [10.35, 1.49, 8.2], "O36": [1.94, 3.37, 3.72], "O51": [3.93, 1.15, 5.72], "O54": [3.75, 3.66, 6.46], "O56": [5.25, 5.88, 7.45], "O59": [0.79, 3.08, 7.28], "O80": [3.47, 0.92, 8.72], "Zn98": [5.15, 2.86, 5.27], "Zn100": [9.87, 3.94, 6.4], "Sn105": [2.17, 2.4, 5.81]}}, {"charge": "−1", "unpaired_electrons": 1, "carriers": "some spread over the cell", "bonds_of_the_added_Sn": "O at 2.12, O at 2.14, O at 2.17, O at 2.33 Å", "atoms_with_most_spin": [{"atom": "Sn105", "spin": 0.03}], "other_minima": [{"uncorrected_energy_over_this_in_hse06_ev": 0.23, "unpaired_electrons": 1}], "unpaired_electrons_tried_in_either_method": [1], "starts": {"HSE06": 3, "r²SCAN": 19}, "largest_force_ev_per_angstrom": 0.01, "relaxed_positions_of_atoms_that_moved_over_0.15_angstrom": {"In21": [5.18, 1.07, 7.64], "In27": [10.35, 1.49, 8.21], "O33": [8.12, 4.77, 7.71], "O36": [1.94, 3.38, 3.72], "O42": [0.14, 4.87, 9.65], "O51": [3.94, 1.15, 5.72], "O54": [3.73, 3.66, 6.46], "O56": [5.25, 5.87, 7.44], "O59": [0.78, 3.09, 7.28], "O80": [3.47, 0.92, 8.73], "Zn98": [5.15, 2.87, 5.28], "Zn100": [9.86, 3.95, 6.42], "Sn105": [2.16, 2.39, 5.81]}}]}